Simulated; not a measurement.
{"formula": "Na3Pm2HoSe6", "space_group": "C2/m", "property": "refractive index and optical absorption", "method": {"name": "r²SCAN+rVV10 by independent particles, moved to HSE06's gap, without excitons, local fields, phonons or spin–orbit coupling", "program": "our DFT code", "known_error": "We have no test with 4f electrons held in the core, and in our tests on 54 other crystals with direct gaps over 1.2 eV, it missed the refractive index measured below the gap by 3% on average."}, "notes": ["The 4f electrons of Pm and Ho are held in the core, so every transition from or to them is missing, and the real crystal can absorb light below these onsets.", "The onsets share the error of HSE06's gap. In our tests on six semiconductors with 4f electrons in the core, HSE06's gap was narrower than the measured one, mostly an edge of absorption, by 0.35 eV on average and by up to 0.6.", "Coordinates of k are in the reciprocal axes of the conventional cell.", "The remaining notes are on the crystal's structure and ground state.", "Pm and Ho are calculated as trivalent, with their 4f electrons held in the core, so those moments and levels are left out. Their PAW files are pslibrary's, regenerated with an added f projector that was set by agreement with VASP.", "The gap in r²SCAN+rVV10 is usually too narrow, but the 4f levels that are left out, above all Pr's and Tb's, can really lie inside a wide gap, and make the real one narrower still."], "structure": {"cell": {"a": 7.228, "b": 12.519, "c": 7.284, "beta": 109.34}, "sites": [["Na", "2a", 0, 0, 0], ["Na", "4g", 0, 0.3322, 0], ["Pm", "4h", 0, 0.1664, 0.5], ["Ho", "2d", 0, 0.5, 0.5], ["Se", "4i", 0.2534, 0, 0.7361], ["Se", "8j", 0.2416, 0.3372, 0.7366]], "relaxed_in": "r²SCAN+rVV10", "starting_structure": "a calculated one from the Alexandria database"}, "values": {"refractive_index_at_long_wavelengths": 2.38, "electronic_permittivity": 5.68, "refractive_index_at_589_nm": 2.55, "refractive_index_at_589_nm_by_polarisation": {"perpendicular to the ab plane": 2.43, "along b": 2.61, "along a": 2.61}, "birefringence_at_long_wavelengths": 0.138, "birefringence_at_589_nm": 0.188, "abbe_number": 10, "onset_of_direct_absorption_at_1_per_μm_eV": 3.4, "onset_above_band_gap_eV": 0.85, "onset_of_direct_absorption_at_10_per_μm_eV": 3.48, "direct_absorption_at_589_nm_per_μm": 0, "efficiency_of_an_ideal_solar_cell_0.5_μm_thick_by_direct_absorption_percent": 1.4}, "ground_state": {"method": "r²SCAN+rVV10", "program": "our DFT code", "energy_above_hull_meV_per_atom": 3, "magnetic_order_without_4f_moments": "none"}, "notes_on_the_results": {"notes": ["Every transition is moved up by 0.49 eV, which makes the least direct gap 3.00 eV, as in HSE06. The band gap in HSE06 is 2.56 eV, and without phonons nothing is absorbed between the two.", "The transition across r²SCAN+rVV10's least direct gap, at the zone-boundary point k = (0.5, 0.5, −0.5), is forbidden or nearly so: its Kane energy 2|p|²/m is under 0.01 eV. The first transition at that point whose mean Kane energy is 1 eV or more lies 0.46 eV higher.", "Direct absorption that is under 1 per μm, but can still matter in a thick piece, begins at the least direct gap of 3.00 eV.", "The polarisations' onsets lie close together: their spread, from where one reaches 1 per μm to where all do, is 0.03 eV.", "Up to 10 eV, the mean ε₂, smoothed by 0.1 eV, has peaks of 11 at 3.9 eV and 10 at 6.5 eV.", "Sunlight (AM1.5G) offers 5.5 mA/cm² above the band gap of 2.56 eV, of which a film 500 nm thick on a mirror, with no reflection at its front, absorbs 0.7 by direct transitions. With only the radiative loss of a perfect absorber with that gap, a film's efficiency would be 1.4%. With so indirect a gap a real film also absorbs with a phonon's help, as silicon does, and could be far more efficient."]}, "run_times": {"this_property": ["Our DFT code, HSE06 single point with band energies (12 atoms, 36 k-points, bands at 5 k-points): 3.0 min on 16 vCPUs (Intel Xeon).", "Our DFT code, r²SCAN+rVV10 single point with independent-particle optics (12 atoms, 63 k-points, 150 bands, k·p interpolation between the k-points): 3.0 min on 4 vCPUs (Intel Xeon).", "Our DFT code, r²SCAN+rVV10 single point with independent-particle optics (12 atoms, 63 k-points, 1 k-point for the optics, 40 empty bands): 56 s on 4 vCPUs (Intel Xeon).", "Together these used 63 vCPU-minutes."]}}